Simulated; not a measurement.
{"formula": "Zn3BeO4", "space_group": "I-42m", "property": "elastic stiffness", "method": {"name": "r²SCAN, from the stresses under strains of about 1% with the atoms relaxed, at 0 K", "program": "dft", "known_error": "In our tests of r²SCAN on semiconductors and insulators without moments, the bulk modulus was typically 6% from the measured one (167 crystals), and the shear modulus 4%, mostly too high (57)."}, "notes": ["The constants are the independent ones, in Voigt's notation, with x along a and y in the plane of a and b.", "The first three moduli are a polycrystal's, as Hill's means of Reuss's and Voigt's bounds, and they give the sound speeds and the Debye temperature. The hydrostatic bulk modulus is a single crystal's, in the limit of zero pressure. The minimum conductivity is Cahill's estimate of what vibrations alone would carry in the same solid fully disordered, at high temperature, and isn't the crystal's.", "An elastically stable crystal can still have unstable vibrations.", "The remaining notes are on the crystal's structure and ground state.", "The gap of an oxide of Zn, Cd, In or tetravalent Sn in r²SCAN is often half the real one."], "caution": "The crystal's structure or ground state is in some doubt; see the notes after the results.", "values": {"bulk_modulus_GPa": 166, "shear_modulus_GPa": 61.4, "young_modulus_GPa": 164, "poisson_ratio": 0.34, "elastically_stable": true, "elastic_constants_GPa": {"C11": 217, "C12": 142, "C13": 143, "C33": 206, "C44": 88.7, "C66": 89.7}, "density_g_per_cm3": 5.42, "hydrostatic_bulk_modulus_GPa": 166, "bulk_modulus_bounds_GPa": [166, 166], "shear_modulus_bounds_GPa": [55.2, 67.5], "universal_anisotropy_index": 1.1, "bulk_over_shear_modulus": 2.7, "young_moduli_along_x_y_z_GPa": [102, 102, 92.1], "linear_compressibilities_along_x_y_z_per_TPa": [1.9, 1.9, 2.22], "longitudinal_sound_speed_km_per_s": 6.76, "transverse_sound_speed_km_per_s": 3.36, "mean_sound_speed_km_per_s": 3.78, "debye_temperature_K": 517, "minimum_lattice_thermal_conductivity_W_per_m_K": 1.6}, "structure": {"cell": {"a": 4.375, "c": 8.617}, "sites": [["Zn", "2a", 0, 0, 0], ["Zn", "4d", 0, 0.5, 0.25], ["Be", "2b", 0, 0, 0.5], ["O", "8i", 0.2196, 0.2196, 0.3884]], "relaxed_in": "r²SCAN", "starting_structure": "a calculated one from the Materials Project"}, "ground_state": {"method": "r²SCAN", "program": "dft", "energy_above_hull_meV_per_atom": 39, "magnetic_order": "none"}, "notes_on_the_results": {"notes": ["The remaining notes are on the crystal's structure and ground state.", "Another structure of this formula, one from Alexandria in space group Pmn2_1, lies 16 meV per atom below the crystal."]}, "run_times": {"this_property": ["r²SCAN relaxation in a fixed cell for the elastic constants, 2 runs (8 atoms, 245 k-points, 5 steps): 12 to 14 s each on 16 vCPUs (AMD EPYC).", "r²SCAN relaxation in a fixed cell for the elastic constants, 2 runs (8 atoms, 245 k-points, 5 steps): 15 to 18 s each on 4 vCPUs (AMD EPYC).", "Together these used 9.1 vCPU-minutes."]}}